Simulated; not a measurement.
{"formula": "Ni2ZrSb", "space_group": "P6_3/mmc", "property": "Raman spectrum", "method": {"name": "harmonic modes at Γ, from force constants by perturbation theory in r²SCAN", "program": "The DFT code, with our own scripts for the modes and their symmetries", "known_error": "In our tests on 8 metals, half of 23 measured Raman lines were met within 2.1%, but three were 13 to 15% off."}, "notes": ["Only a few kinds of bond are examined in naming a mode's motion, so it may also stretch others.", "The lines' areas aren't calculated.", "The k-points can move a metal's low modes far: in our tests a denser mesh raised one by half in one metal, and made a large imaginary one real in another.", "The values leave out spin–orbit coupling."], "caution": "Some of these results are doubtful; see the notes after them.", "structure": {"cell": {"a": 4.195, "c": 8.294}, "sites": [["Ni", "4f", "1/3", "2/3", 0.596], ["Zr", "2c", "1/3", "2/3", 0.25], ["Sb", "2a", 0, 0, 0]], "relaxed_in": "r²SCAN", "starting_structure": "a calculated one from the Open Quantum Materials Database"}, "values": {"lines_allowed_by_symmetry": 4, "strongest_line_cm-1": null, "strongest_line_percent_of_area": null, "strongest_line_efficiency_1e-9_per_cm_per_sr": null, "total_efficiency_1e-9_per_cm_per_sr": null, "lines": [{"frequency_cm-1": 125, "symmetry": "E2g", "kinetic_energy_and_motion": "Zr 61%, Ni 39%"}, {"frequency_cm-1": 163, "symmetry": "E1g", "kinetic_energy_and_motion": "Ni 100%; stretches Ni–Sb"}, {"frequency_cm-1": 188, "symmetry": "E2g", "kinetic_energy_and_motion": "Ni 61%, Zr 39%"}, {"frequency_cm-1": 196, "symmetry": "A1g", "kinetic_energy_and_motion": "Ni 100%"}], "optical_modes_by_where_symmetry_allows_them": {"Raman": "A1g + E1g + 2E2g", "infrared": "2A2u + 2E1u", "neither Raman nor infrared": "2B1g + 2B2u + 2E2u"}}, "ground_state": {"method": "r²SCAN", "program": "dft", "energy_above_hull_meV_per_atom": 30, "magnetic_order": "none"}, "notes_on_the_results": {"notes": ["In r²SCAN the crystal has no gap, so any laser would be in resonance.", "A separate calculation of its harmonic spectrum, by frozen waves, found no imaginary mode at its own wavevectors."]}, "run_times": {"this_property": ["r²SCAN DFPT Γ-point phonons with their ground state (8 atoms, 864 k-points): 5.1 min on 16 vCPUs (AMD EPYC)."]}}